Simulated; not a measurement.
{"formula": "Ga8O5(BO4)(BO3)3", "space_group": "Cm", "property": "Bader charges", "method": {"name": "r²SCAN, with Bader's analysis of the density", "program": "our DFT code", "known_error": "In our tests on over 100 crystals, our DFT code's and VASP's mean charges of an element differed by 0.01 e in the median, and by about 0.3 e at most, in perchlorates, where our DFT code's match a calculation with all the electrons."}, "notes": ["Sites are numbered by element in the order of the structure's list, and are given only where an element's atoms differ by 0.05 e or more.", "A Bader charge is not an oxidation state: in a salt it's usually smaller, and in an alloy it also counts how the atoms share the space.", "Our own script averages the atoms' charges, and gives any maximum of the density on a bond between two like atoms of a non-metal or metalloid to those atoms.", "The remaining notes are on the crystal's structure and ground state.", "The gap in r²SCAN is typically 20 to 30% too narrow, by our tests."], "caution": "The crystal's structure or ground state is in some doubt; see the notes after the results.", "structure": {"cell": {"a": 15.157, "b": 5.738, "c": 10.84, "beta": 134.01}, "sites": [["Ga", "2a", 0, 0, 0], ["Ga", "2a", 0.014, 0, 0.5555], ["Ga", "2a", 0.1478, 0, 0.4558], ["Ga", "2a", 0.8184, 0, 0.1646], ["Ga", "4b", 0.2423, 0.2491, 0.3237], ["Ga", "4b", 0.2455, 0.2474, 0.8314], ["B", "2a", 0.2048, 0, 0.0426], ["B", "2a", 0.4914, 0, 0.0368], ["B", "2a", 0.4916, 0, 0.5978], ["B", "2a", 0.7285, 0, 0.5608], ["O", "2a", 0.0735, 0, 0.9248], ["O", "2a", 0.127, 0, 0.245], ["O", "2a", 0.1935, 0, 0.6727], ["O", "2a", 0.2475, 0, 0.9548], ["O", "2a", 0.3659, 0, 0.478], ["O", "2a", 0.6141, 0, 0.1747], ["O", "2a", 0.7501, 0, 0.7058], ["O", "2a", 0.7858, 0, 0.9693], ["O", "2a", 0.8491, 0, 0.4249], ["O", "2a", 0.9879, 0, 0.3558], ["O", "4b", 0.0581, 0.2953, 0.66], ["O", "4b", 0.2178, 0.2927, 0.4862], ["O", "4b", 0.2584, 0.2127, 0.162], ["O", "4b", 0.4263, 0.2079, 0.9642]], "relaxed_in": "r²SCAN", "starting_structure": "a calculated one from the Materials Project"}, "values": {"mean_charges_e": {"Ga": 2.03, "B": 2.43, "O": -1.44}, "charges_of_unlike_sites_e": {"Ga1": 1.98, "Ga2": 2.02, "Ga3": 2.03, "Ga4": 2.0, "Ga5": 2.04, "Ga6": 2.05, "O1": -1.45, "O2": -1.33, "O3": -1.34, "O4": -1.46, "O5": -1.51, "O6": -1.53, "O7": -1.52, "O8": -1.33, "O9": -1.34, "O10": -1.33, "O11": -1.49, "O12": -1.49, "O13": -1.43, "O14": -1.48}, "mean_basin_volumes_Å3": {"Ga": 7.5, "B": 1.6, "O": 14.4}}, "ground_state": {"method": "r²SCAN", "program": "our DFT code", "energy_above_hull_meV_per_atom": 31, "magnetic_order": "none"}, "notes_on_the_results": {"notes": ["The basins leave out 4% of the cell, where the density is under 0.001 electrons per bohr³.", "The remaining notes are on the crystal's structure and ground state.", "Learned potentials relaxed some other structures of this formula and put them higher, and DFT didn't calculate them, so one may still be lower."]}, "run_times": {"this_property": ["Our DFT code, r²SCAN single point with Bader charges (30 atoms, 144 k-points): 34 s on 16 vCPUs (AMD EPYC)."]}}